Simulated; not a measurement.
{"formula": "BaCN2", "space_group": "P3_121", "property": "effective masses", "method": {"name": "r²SCAN without spin–orbit coupling or phonons, as the bare bands' conductivity masses, averaged over each edge's carriers at 300 K", "program": "The DFT code and BoltzTraP2 26.3.1", "known_error": "We have no test on bands as narrow as its holes', whose masses depend strongly on the functional, and whose real carriers often hop as small polarons, while in our tests the electrons' masses of 12 semiconductors were 8% off HSE06's."}, "notes": ["A carrier's mass is the harmonic mean over directions.", "The distance to the next band is the least at one k-point, among the states within 0.1 eV of the edge.", "Coordinates of k are in the reciprocal axes of the conventional cell.", "The remaining notes are on the crystal's structure and ground state.", "The gap in r²SCAN is typically 20 to 30% too narrow, by our tests."], "values": {"electron_mass_mₑ": 0.73, "electron_masses_by_direction_mₑ": {"in the ab plane": 0.7, "along c": 0.78}, "electron_density_of_states_mass_mₑ": 1.6, "effective_density_of_conduction_states_at_300_K_per_cm3": 5.1e+19, "conduction_bottom_at": "L", "distance_to_the_next_conduction_band_eV": 1.06, "hole_mass_mₑ": 4.5, "hole_masses_by_direction_mₑ": {"in the ab plane": 4.4, "along c": 4.6}, "hole_density_of_states_mass_mₑ": 8.5, "effective_density_of_valence_states_at_300_K_per_cm3": 6.2e+20, "valence_top_at": "near k = (0.13, 0, 0.49)", "distance_to_the_next_valence_band_eV": 0.07}, "structure": {"cell": {"a": 5.872, "c": 6.684}, "sites": [["Ba", "3a", 0.3578, 0, "1/3"], ["C", "3b", 0.2743, 0, "5/6"], ["N", "6c", 0.17, 0.7935, 0.9299]], "relaxed_in": "r²SCAN", "starting_structure": "a calculated one from the Alexandria database"}, "ground_state": {"method": "r²SCAN", "program": "dft", "energy_above_hull_meV_per_atom": 19, "magnetic_order": "none"}, "notes_on_the_results": {"notes": ["The remaining notes are on the crystal's structure and ground state.", "The crystal lies 19 meV per atom above another structure of this formula, one from our own calculations in space group I4/mcm."]}, "run_times": {"this_property": ["r²SCAN single point with band energies, 2 runs (12 atoms, 4×4×4 k-mesh): 6 s (bands at 38 k-points) and 13 s (bands at 1 k-point) on 4 vCPUs (AMD EPYC).", "r²SCAN single point with band energies, 4 runs (12 atoms, 4×4×4 k-mesh): from 6 s (bands at 231 k-points) to 15 s (bands at 320 k-points) on 16 vCPUs, summing to 45 s.", "BoltzTraP2, band interpolation and Boltzmann transport (12 atoms, 7 bands, 484 irreducible k-points): 6 s on 4 vCPUs (Intel Xeon).", "Together these used 14 vCPU-minutes."]}}